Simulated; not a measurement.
{"formula": "Ti2PdCu2Zn2", "space_group": "R-3m", "property": "electric field gradients and quadrupole couplings", "method": {"name": "r²SCAN", "program": "our DFT code", "known_error": "In our tests on 74 crystals, none a known magnet or with a U, 83 quadrupole couplings lay typically 10% from the measured ones, but small ones can be far off, and in four salts with nearly degenerate d orbitals Fe's Mössbauer splittings were mostly 1.6 to 3 times too large."}, "notes": ["The gradients are for atoms at rest. Vzz is the tensor's principal value of largest size. A coupling is the size of eQVzz/h, for the isotope's tabulated quadrupole moment Q (Stone, IAEA, INDC(NDS)-0833, 2021).", "The gradient at Pd is what is left of large parts that cancel. In our repeats of gradients over 0.3 × 10²¹ V/m² that passed our other checks, our DFT code's and VASP's sizes differed by over a quarter at 3 of 36 sites of Pd and 12 of 55 of Pt.", "The gradients are those of the magnetic state, whose order, uneven filling of the orbitals or slight distortion can give a site a gradient or an asymmetry that the structure's symmetry forbids. Where it makes a site's atoms differ, the largest is given. An NQR line leaves out the hyperfine field of that order, which would split it.", "The remaining notes are on the crystal's structure and ground state.", "r²SCAN can give a metal moments that are too large, or that the real one lacks, and can choose the wrong order."], "caution": "Some of these results are doubtful; see the notes after them.", "structure": {"cell": {"a": 4.266, "c": 18.49}, "sites": [["Ti", "6c", 0, 0, 0.4327], ["Pd", "3a", 0, 0, 0], ["Cu", "6c", 0, 0, 0.1523], ["Zn", "6c", 0, 0, 0.2879]], "relaxed_in": "r²SCAN", "starting_structure": "a calculated one from the Alexandria database"}, "values": {"sites": {"Ti": {"Vzz_1e21_V_per_m2": -0.74, "asymmetry": 0.04, "isotope": "49Ti", "quadrupole_coupling_size_MHz": 4.4, "highest_NQR_line_MHz": 0.943}, "Pd": {"Vzz_1e21_V_per_m2": 0.69, "asymmetry": 0.47, "isotope": "105Pd", "quadrupole_coupling_size_MHz": 11.0, "highest_NQR_line_MHz": 3.18}, "Cu": {"Vzz_1e21_V_per_m2": 1.14, "asymmetry": 0.04, "Vzz_axis": "along c (towards a neighbouring Zn)", "isotope": "63Cu", "quadrupole_coupling_size_MHz": 6.06, "highest_NQR_line_MHz": 3.03}, "Zn": {"Vzz_1e21_V_per_m2": 2.21, "asymmetry": 0.06, "isotope": "67Zn", "quadrupole_coupling_size_MHz": 6.51, "highest_NQR_line_MHz": 1.95}}}, "ground_state": {"method": "r²SCAN", "program": "our DFT code", "energy_above_hull_meV_per_atom": 82, "magnetic_order": "antiferromagnetic"}, "notes_on_the_results": {"notes": ["By Löwdin's projections, Cu's d orbitals hold 9.67 electrons, and dxy + dx²−y² − (dxz + dyz)/2 − dz² is −0.04, with z along the axis of Vzz. These counts move charge from anions to cations, so they compare only between sites with like neighbours, and to about 0.03 electron. A positive imbalance makes Vzz more positive, but uneven p orbitals, which aren't counted, often outweigh it.", "At Ti, Pd and Zn, a coarser mesh of k-points may change the gradient by up to a quarter, or by 0.04 × 10²¹ V/m² where it is small.", "The remaining notes are on the crystal's structure and ground state.", "In its magnetic order, a distortion strains the crystal by up to 0.4%, which is averaged out in the structure that is given."]}, "run_times": {"this_property": ["Our DFT code, r²SCAN single point with electric field gradients, 2 runs (14 atoms, spin-polarised): 39 s (490 k-points) and 98 s (960 k-points) on 16 vCPUs.", "Our DFT code, r²SCAN single point (14 atoms, 648 k-points, spin-polarised): 42 s on 16 vCPUs (AMD EPYC).", "Together these used 48 vCPU-minutes."]}}